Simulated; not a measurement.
{"material": "amorphous SiO₂/largely crystalline HfO₂ with an oxide layer of 75% Mg and 25% W", "family": "dipole layers between amorphous silica and largely crystalline hafnia", "design": {"dopant": "Mg", "codopant": "W", "share": 25}, "added_cations_1e14_per_cm2": {"Mg": 5.44, "W": 1.81}, "method": "Learned potentials made this structure. NEP89 quenched the two films, and PET-MAD relaxed them, and then, with every mass set to 25 u, melted the middle of the stack at 5000 K, held it at 3200 K for 4.5 ps, cooled it to 1400 K in 9 ps and then to 100 K, and relaxed it. r²SCAN at 500 eV (PAW, Γ point, dipole correction) then relaxed it for up to 12 steps, towards 0.12 eV/Å. Atoms tagged 0 stayed where the potentials put them, and those tagged 2 moved as one body. The undoped stacks' and crystalline oxides' values were calculated beforehand in the DFT code, with the same PAW files. A threshold shift is the vacuum step of a blank, which is the same stack with a layer of HfO₂, less this stack's.", "check_against_measurements": "This method missed its check: for six elements, differences between mean shifts were 0.32 V off, where 0.25 was allowed and predicting no change gives 0.44. That supports a large change's direction, and not its size. The other quantities are unchecked. No measured shift was compared for W.", "limits": "There is no silicon channel, gate metal or fixed charge, and the layer was put at the interface by hand. The potentials have no explicit long-range electrostatics. PET-MAD's energies favour large dipoles more than r²SCAN's do, so it probably exaggerates differences between layers. The slab's free faces can set its gap. The melt's height is fixed by an assumed volume for each oxide, which the added thickness mostly repeats.", "note": "This is one small glass. Its step scatters from glass to glass by 0.6 to 1.2 V, depending on the layer, so only the mean of many is a prediction. A state's shares are as the DFT code divides it among the atoms, and another division would give other shares.", "zero_of_the_shifts": "The blank only adds HfO₂ to HfO₂, which should shift nothing, yet its vacuum step lies 0.26 ± 0.05 V from that of the stack with no layer, for an unknown cause. So the zero of these shifts is unsure by about that much, and those from the blank were mostly more negative than the measured ones. This layer's mean shift is negative from the blank and positive from the stack with no layer, so the calculation doesn't show which way it moves a threshold.", "threshold_shift_of_all_cells_V": {"mean": -0.252, "standard_error": 0.067, "cells": 127, "mean_from_the_stack_with_no_layer": 0.016}, "r2SCAN": {"vacuum_step_hafnia_less_silica_eV": -2.295, "slab_gap_eV": 2.558, "highest_filled_state_shares": {"O": 0.95, "Si": 0.04, "Hf": 0.0, "W": 0.0, "Mg": 0.01}, "lowest_empty_state_shares": {"O": 0.38, "Si": 0.0, "Hf": 0.09, "W": 0.52, "Mg": 0.01}, "threshold_shift_V": 0.389, "largest_force_left_eV_per_angstrom": 0.093, "dopants": {"Mg": {"effective_coordination_number": 3.88, "oxygen_bond_angstrom": 1.994, "share_of_its_oxygens_on_Si": 0.58, "share_of_its_oxygens_on_Hf": 0.26}, "W": {"effective_coordination_number": 4.41, "oxygen_bond_angstrom": 1.837, "share_of_its_oxygens_on_Si": 0.18, "share_of_its_oxygens_on_Hf": 0.55}}, "Si_O_Si_bridges": 41, "oxygens_on_one_Si": 14, "O_O_bonds": 0}, "structure_from_the_learned_potentials": {"cell_angstrom": [10.5, 10.5, 29.0], "elements": "O O O O O Si O Si O O O O Si O Si O Si O Si O O O O Si O Si Si Si O Si O O O Si O Si Si O Si Si O O Si O O Si O Si O O O O O O O Si Si O O O O Si O O O O O O Si O O Si O Hf O O O O Hf Hf O O Hf O O Hf O O Hf O Hf O O O O O Hf O Hf O O O O O O O Hf O O O Hf Hf Hf O O Hf O Hf Hf O O O Hf Hf Hf O O O O O O Hf Hf Hf O O Hf O O O O O O Hf W O Mg O O O O W Mg Mg O Mg O Mg O O O O O Mg", "tags": "00010111010101100110000000010110111000000010110111001100010111111011110112222121121122112121222212112222122121122112121222111122211211121111121211111111111111111111", "positions_angstrom": [[1.98, 3.914, 8.008], [7.871, 2.614, 8.126], [5.545, 5.747, 6.63], [3.074, 9.796, 10.56], [4.013, 0.08, 6.05], [2.468, 2.21, 11.182], [10.264, 7.673, 13.18], [2.167, 5.035, 11.195], [9.98, 6.447, 5.248], [6.993, 4.89, 15.835], [4.756, 4.007, 8.397], [4.666, 9.692, 12.57], [0.583, 4.335, 8.737], [6.502, 9.524, 10.333], [3.21, 10.209, 12.139], [0.914, 9.46, 8.987], [7.845, 2.907, 6.511], [1.897, 3.543, 11.873], [2.028, 0.005, 9.564], [8.814, 4.104, 5.99], [8.344, 1.584, 5.675], [6.611, 7.559, 8.307], [1.002, 4.284, 5.594], [5.262, 9.753, 6.666], [1.362, 9.98, 6.474], [8.335, 0.04, 6.198], [10.143, 5.045, 6.088], [8.422, 0.824, 11.877], [5.351, 8.254, 6.042], [8.603, 5.042, 11.661], [9.746, 0.316, 14.812], [2.798, 0.661, 8.301], [10.132, 5.279, 12.124], [6.143, 9.562, 11.932], [6.413, 2.882, 14.093], [9.176, 7.733, 5.886], [5.084, 4.227, 6.828], [10.095, 8.07, 7.183], [2.203, 3.553, 6.42], [0.196, 9.522, 7.539], [6.27, 3.27, 6.26], [4.989, 9.603, 8.253], [4.607, 10.214, 16.771], [9.394, 0.018, 7.453], [8.498, 4.011, 10.427], [4.51, 3.801, 9.972], [2.123, 1.965, 6.115], [0.506, 6.231, 13.091], [8.589, 1.393, 10.374], [3.682, 5.079, 10.631], [6.756, 10.362, 6.537], [8.835, 9.25, 5.269], [0.578, 5.781, 14.652], [6.789, 8.326, 12.69], [10.26, 2.956, 8.91], [2.582, 0.539, 6.702], [6.294, 7.138, 6.76], [1.382, 1.173, 10.553], [7.734, 7.048, 6.079], [5.68, 3.413, 10.978], [8.001, 4.501, 13.079], [8.023, 3.108, 13.864], [8.889, 3.114, 15.287], [1.961, 6.161, 12.346], [3.489, 1.406, 12.225], [10.331, 5.324, 7.691], [4.944, 7.546, 10.326], [1.071, 5.188, 10.005], [8.754, 2.724, 9.475], [7.868, 6.41, 11.318], [3.7, 4.014, 6.012], [5.677, 8.507, 9.307], [5.337, 5.449, 13.305], [1.727, 7.332, 22.224], [5.224, 0.648, 23.752], [10.476, 0.962, 21.926], [5.224, 3.456, 23.69], [0.941, 4.875, 19.311], [8.728, 2.081, 22.219], [7.661, 9.419, 16.518], [8.229, 9.795, 18.483], [1.724, 0.649, 23.747], [7.198, 1.117, 18.715], [5.083, 0.906, 17.783], [5.228, 8.709, 23.698], [5.228, 7.333, 22.228], [3.193, 3.016, 18.013], [0.688, 7.916, 17.742], [3.478, 9.997, 23.323], [1.587, 7.474, 20.151], [10.478, 9.999, 23.322], [8.747, 4.704, 19.286], [3.476, 0.963, 21.932], [8.727, 5.896, 23.749], [5.222, 5.895, 23.752], [6.981, 8.741, 21.747], [3.628, 1.588, 19.27], [10.476, 6.215, 21.93], [8.515, 4.285, 17.068], [5.205, 7.676, 20.001], [1.725, 5.895, 23.745], [3.476, 6.216, 21.929], [1.723, 3.456, 23.684], [6.976, 6.216, 21.937], [3.294, 6.558, 18.507], [3.47, 3.485, 21.735], [10.474, 4.745, 23.314], [5.384, 2.381, 20.035], [10.476, 8.736, 21.744], [6.725, 7.906, 17.68], [10.433, 3.152, 19.591], [3.473, 4.746, 23.316], [5.225, 2.081, 22.223], [2.707, 10.207, 19.047], [4.631, 5.934, 15.913], [6.978, 9.999, 23.328], [8.577, 2.098, 20.027], [1.725, 2.08, 22.216], [7.063, 8.593, 19.645], [1.73, 8.707, 23.693], [8.725, 3.457, 23.688], [10.472, 3.487, 21.731], [10.393, 6.621, 19.163], [5.079, 6.72, 17.667], [1.739, 9.585, 17.068], [0.327, 0.415, 17.331], [6.975, 3.49, 21.737], [6.977, 0.966, 21.938], [8.728, 8.708, 23.701], [9.933, 2.917, 17.626], [1.122, 8.828, 15.388], [6.975, 4.746, 23.321], [6.865, 4.029, 19.74], [3.298, 8.342, 19.619], [6.11, 10.301, 19.748], [8.731, 0.65, 23.749], [10.423, 7.268, 15.8], [4.021, 8.77, 17.457], [5.642, 5.255, 18.878], [3.422, 2.594, 9.968], [1.681, 2.187, 20.045], [3.485, 8.739, 21.742], [8.753, 7.41, 20.063], [8.728, 7.335, 22.229], [5.417, 4.64, 14.847], [8.108, 0.947, 16.76], [5.894, 6.66, 11.74], [4.094, 3.455, 15.014], [6.794, 0.584, 12.249], [1.038, 2.261, 15.537], [5.832, 9.815, 15.819], [10.02, 1.514, 16.059], [2.883, 4.717, 19.02], [5.462, 2.151, 12.417], [7.094, 3.105, 17.994], [8.621, 8.061, 12.128], [9.622, 5.984, 17.246], [2.914, 2.388, 16.116], [9.221, 9.97, 12.137], [8.737, 8.192, 15.506], [1.976, 9.904, 13.009], [3.198, 0.345, 16.2], [8.763, 2.022, 12.93], [0.226, 9.589, 13.515]]}, "structure_after_r2SCAN": {"cell_angstrom": [10.5, 10.5, 29.0], "elements": "O O O O O Si O Si O O O O Si O Si O Si O Si O O O O Si O Si Si Si O Si O O O Si O Si Si O Si Si O O Si O O Si O Si O O O O O O O Si Si O O O O Si O O O O O O Si O O Si O Hf O O O O Hf Hf O O Hf O O Hf O O Hf O Hf O O O O O Hf O Hf O O O O O O O Hf O O O Hf Hf Hf O O Hf O Hf Hf O O O Hf Hf Hf O O O O O O Hf Hf Hf O O Hf O O O O O O Hf W O Mg O O O O W Mg Mg O Mg O Mg O O O O O Mg", "tags": "00010111010101100110000000010110111000000010110111001100010111111011110112222121121122112121222212112222122121122112121222111122211211121111121211111111111111111111", "positions_angstrom": [[1.98, 3.914, 8.008], [7.871, 2.614, 8.126], [5.545, 5.747, 6.63], [3.034, 9.781, 10.563], [4.013, 0.08, 6.05], [2.427, 2.188, 11.175], [10.144, 7.568, 13.172], [2.126, 5.013, 11.206], [9.98, 6.447, 5.248], [6.675, 4.778, 15.788], [4.756, 4.007, 8.397], [4.624, 9.669, 12.548], [0.583, 4.335, 8.737], [6.519, 9.471, 10.322], [3.151, 10.159, 12.148], [0.914, 9.46, 8.987], [7.845, 2.907, 6.511], [1.872, 3.518, 11.879], [2.015, 0.005, 9.553], [8.814, 4.104, 5.99], [8.344, 1.584, 5.675], [6.611, 7.559, 8.307], [1.002, 4.284, 5.594], [5.262, 9.753, 6.666], [1.362, 9.98, 6.474], [8.335, 0.04, 6.198], [10.143, 5.045, 6.088], [8.366, 0.777, 11.836], [5.351, 8.254, 6.042], [8.53, 4.976, 11.665], [9.547, 0.223, 14.73], [2.798, 0.661, 8.301], [10.059, 5.155, 12.155], [6.091, 9.501, 11.904], [6.216, 2.831, 13.988], [9.176, 7.733, 5.886], [5.084, 4.227, 6.828], [10.095, 8.07, 7.183], [2.203, 3.553, 6.42], [0.196, 9.522, 7.539], [6.27, 3.27, 6.26], [4.989, 9.603, 8.253], [4.225, 10.066, 16.722], [9.394, 0.018, 7.453], [8.445, 3.937, 10.446], [4.476, 3.793, 9.96], [2.123, 1.965, 6.115], [0.414, 6.132, 13.106], [8.587, 1.339, 10.339], [3.634, 5.061, 10.628], [6.756, 10.362, 6.537], [8.835, 9.25, 5.269], [0.442, 5.694, 14.672], [6.721, 8.265, 12.678], [10.26, 2.956, 8.91], [2.582, 0.539, 6.702], [6.294, 7.138, 6.76], [1.345, 1.164, 10.534], [7.734, 7.048, 6.079], [5.651, 3.398, 10.957], [7.874, 4.484, 13.084], [7.826, 3.058, 13.802], [8.591, 3.012, 15.273], [1.878, 6.108, 12.382], [3.406, 1.356, 12.23], [10.331, 5.324, 7.691], [4.913, 7.548, 10.318], [1.026, 5.176, 10.027], [8.757, 2.69, 9.467], [7.816, 6.349, 11.297], [3.7, 4.014, 6.012], [5.666, 8.492, 9.29], [5.126, 5.38, 13.233], [1.271, 7.184, 22.177], [4.768, 0.501, 23.705], [10.02, 0.815, 21.879], [4.767, 3.308, 23.643], [0.495, 4.73, 19.253], [8.271, 1.934, 22.172], [7.284, 9.245, 16.425], [7.842, 9.623, 18.394], [1.268, 0.501, 23.7], [6.841, 0.947, 18.599], [4.713, 0.752, 17.741], [4.772, 8.561, 23.651], [4.772, 7.185, 22.182], [2.794, 2.868, 17.923], [0.328, 7.788, 17.7], [3.021, 9.85, 23.277], [1.155, 7.303, 20.107], [10.022, 9.852, 23.275], [8.328, 4.546, 19.24], [3.02, 0.816, 21.885], [8.271, 5.749, 23.702], [4.766, 5.748, 23.705], [6.524, 8.593, 21.7], [3.202, 1.456, 19.198], [10.02, 6.068, 21.883], [8.141, 4.158, 17.044], [4.776, 7.545, 19.961], [1.269, 5.748, 23.698], [3.02, 6.068, 21.882], [1.267, 3.308, 23.638], [6.52, 6.069, 21.89], [2.903, 6.385, 18.439], [3.014, 3.338, 21.688], [10.018, 4.597, 23.267], [4.91, 2.271, 19.994], [10.02, 8.588, 21.697], [6.32, 7.775, 17.608], [9.998, 3.008, 19.551], [3.016, 4.598, 23.269], [4.769, 1.934, 22.176], [2.331, 10.057, 19.026], [4.296, 5.792, 15.822], [6.522, 9.851, 23.281], [8.126, 1.949, 19.98], [1.269, 1.933, 22.169], [6.649, 8.448, 19.572], [1.274, 8.559, 23.646], [8.269, 3.31, 23.641], [10.015, 3.339, 21.684], [9.974, 6.488, 19.1], [4.677, 6.59, 17.574], [1.363, 9.474, 17.056], [-0.045, 0.298, 17.302], [6.518, 3.342, 21.69], [6.52, 0.819, 21.891], [8.272, 8.56, 23.654], [9.534, 2.762, 17.604], [0.817, 8.724, 15.362], [6.518, 4.599, 23.274], [6.435, 3.848, 19.669], [2.872, 8.164, 19.562], [5.766, 10.185, 19.699], [8.275, 0.502, 23.702], [10.128, 7.15, 15.755], [3.631, 8.626, 17.407], [5.35, 5.162, 18.771], [3.402, 2.573, 9.979], [1.254, 2.049, 19.991], [3.029, 8.592, 21.695], [8.327, 7.265, 20.01], [8.272, 7.188, 22.182], [5.139, 4.527, 14.753], [7.774, 0.767, 16.639], [5.837, 6.588, 11.712], [3.838, 3.316, 14.901], [6.742, 0.526, 12.203], [0.718, 2.178, 15.541], [5.442, 9.668, 15.763], [9.695, 1.405, 16.006], [2.394, 4.565, 18.866], [5.377, 2.059, 12.307], [6.697, 2.938, 17.924], [8.546, 8.014, 12.074], [9.271, 5.847, 17.186], [2.623, 2.268, 16.002], [9.17, 9.926, 12.116], [8.432, 8.062, 15.446], [1.934, 9.814, 13.037], [2.82, 0.227, 16.18], [8.628, 2.004, 12.884], [0.155, 9.495, 13.497]]}, "run_times": ["melt and quench of 2 cells with the learned potential PET-MAD, 64 runs (164 atoms): 1,999 to 5,488 s each on 4 vCPUs (AMD EPYC, Intel Xeon).", "r²SCAN relaxation, 128 runs (164 atoms): 104 to 896 s each on 16 vCPUs (AMD EPYC, Intel Xeon).", "HSE06 single point, 4 runs (164 atoms): 408 to 715 s each on 16 vCPUs (AMD EPYC, Intel Xeon)."]}